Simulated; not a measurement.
{"formula": "IrP3O9", "space_group": "Cc", "property": "relaxed structure and formation energy", "method": {"name": "r²SCAN", "program": "dft", "known_error": "On oxides and halides in our tests, it missed measured formation enthalpies by 0.07 eV per atom and volumes by 1% on average. Its competing phases and elements may have used any of our builds. Put on one zero, their energies agreed within 0.13 meV per atom in nine of ten, but about one magnetic run in fifty ended in another state."}, "notes": ["A learned potential took the relaxation's first steps, and DFT finished it. No distortion of lower symmetry was looked for, except any that an order of spins or orbitals brings, so the crystal may be unstable against one.", "The values with spin–orbit coupling rest on a further run, with no atom moved. All the others leave it out.", "The hull is built from a list of measured and predicted phases of these elements, in the same method. Most of those were relaxed by a learned potential and then loosely by DFT, which in a few left the potential's cell as it was.", "In our tests the cohesive energies of 22 transition metals missed by 0.4 eV per atom on average, and a compound carries its elements' errors in proportion.", "A label such as P1 counts that element's sites, in the structure's order.", "A crystal with this formula and space group has been made, but this one began from another, predicted structure, and needn't have the same arrangement of atoms.", "The formation energy is relative to fcc Ir, black P (measured enthalpies usually start from red P or else from white P, which lies higher) and O₂ molecules.", "In our tests on compounds of Rh, Ir, Pd, Pt or Au with oxygen or a halogen, the gap in r²SCAN was typically 30 to 50% narrower than HSE06's, which may itself be too wide.", "With spin–orbit coupling a gap in r²SCAN is usually too narrow, so it needn't be nearer the real one than the gap without."], "values": {"formation_energy_eV_per_atom": -1.925, "energy_above_hull_meV_per_atom": 16, "cohesive_energy_eV_per_atom": 5.22, "band_gap_eV": 2.82, "gap_is_direct": false, "least_direct_gap_eV": 2.85, "density_g_per_cm3": 4.44, "volume_Å3_per_atom": 12.35, "magnetic_order": "none", "formation_energy_with_spin_orbit_eV_per_atom": -1.933, "band_gap_with_spin_orbit_eV": 2.68, "least_direct_gap_with_spin_orbit_eV": 2.71, "dimensions_of_bonding": 3, "is_polar": true, "nearest_neighbours_Å": {"P–O": 1.49, "Ir–O": 2.02}, "neighbours": {"Ir": "6 O (2 at 2.02, 3 at 2.04 and 1 at 2.05 Å) [IrO₆ octahedron, angles 86 to 97°]", "P1, P2 and P3": "4 O at 1.49 to 1.59 Å", "O1, O2, O3, O7, O8 and O9": "1 P at 1.49 Å and 1 Ir at 2.02 to 2.05 Å (P–O–Ir 132 to 140°)", "O4, O5 and O6": "2 P at 1.58 to 1.59 Å (143 to 162° apart)"}, "lowest_mixture_of_other_formulas": [{"formula": "IrP2O7", "space_group": "P-1", "share_of_atoms": 0.577, "formation_energy_eV_per_atom": -1.822, "structure_is_by_analogy": true}, {"formula": "P2O5", "space_group": "Pnma", "share_of_atoms": 0.404, "formation_energy_eV_per_atom": -2.118, "structure_is_from": "the Materials Project"}, {"formula": "Ir", "share_of_atoms": 0.019}], "energy_above_that_mixture_meV_per_atom": -19}, "structure": {"cell": {"a": 13.112, "b": 6.528, "c": 9.347, "beta": 126.61}, "sites": [["Ir", "4a", 0, 0.2416, 0], ["P", "4a", 0.1365, 0.1012, 0.8199], ["P", "4a", 0.245, 0.4482, 0.7406], ["P", "4a", 0.3625, 0.0889, 0.6785], ["O", "4a", 0.0243, 0.1134, 0.8237], ["O", "4a", 0.1196, 0.0249, 0.1742], ["O", "4a", 0.1539, 0.417, 0.087], ["O", "4a", 0.1716, 0.3241, 0.798], ["O", "4a", 0.2623, 0.0384, 0.0056], ["O", "4a", 0.2853, 0.2893, 0.6539], ["O", "4a", 0.355, 0.4603, 0.4104], ["O", "4a", 0.3905, 0.0207, 0.3383], ["O", "4a", 0.4741, 0.1402, 0.6799]], "relaxed_in": "r²SCAN", "before_relaxation": {"source": "a calculated one from the Alexandria database", "space_group": "Cc", "cell": {"a": 13.308, "b": 6.576, "c": 9.501, "beta": 126.67}, "sites": [["Ir", "4a", 0, 0.2432, 0], ["P", "4a", 0.1366, 0.1, 0.8211], ["P", "4a", 0.246, 0.448, 0.7427], ["P", "4a", 0.3627, 0.0903, 0.6778], ["O", "4a", 0.0257, 0.1176, 0.8257], ["O", "4a", 0.1168, 0.0244, 0.1738], ["O", "4a", 0.1523, 0.4217, 0.0883], ["O", "4a", 0.177, 0.3211, 0.8046], ["O", "4a", 0.2606, 0.0311, 0.0042], ["O", "4a", 0.288, 0.2917, 0.6577], ["O", "4a", 0.3547, 0.4559, 0.4093], ["O", "4a", 0.3908, 0.0217, 0.3357], ["O", "4a", 0.4732, 0.1402, 0.6779]]}}, "notes_on_the_results": {"notes": ["Through its 6 O, Ir shares corners with 6 P. Through its 4 O, each P shares corners with 2 Ir and 2 P (P–O–P 143 to 162°).", "The crystal lies 16 meV per atom above another structure of this formula, one from the Materials Project in space group P-1. That structure has a formation energy of −1.942 eV per atom and 13.9 Å³ per atom, and is listed with 26 atoms in its primitive cell. On its own mesh of k-points, that structure's gap is 2.8 eV in r²SCAN. The Materials Project or the COD lists a sample in that space group.", "No moments survive from a start with parallel spins.", "The band gap is indirect, from the zone-boundary point k = (1, 0, 0) to the zone-boundary point k = (0.5, 0.5, −0.5). The least direct gap lies at the zone-boundary point k = (1, 0, 0). Here k is in the reciprocal axes of the conventional cell."]}, "run_times": {"relaxation_and_ground_state": ["The learned potential PET-MAD, first guess at the structure, which DFT may not use (26 atoms): 18 s on 4 vCPUs (AMD EPYC).", "r²SCAN single point, 2 runs (26 atoms): 12 s (36 k-points, spin-polarised) and 14 s (120 k-points) on 16 vCPUs (AMD EPYC).", "r²SCAN single point (26 atoms, 24 k-points): 17 s on 4 vCPUs (AMD EPYC).", "r²SCAN relaxation (26 atoms, 36 k-points, 6 steps): 13 s on 16 vCPUs (AMD EPYC).", "r²SCAN single point with band energies, 2 runs (26 atoms, 36 k-points): 9 s (bands at 17 k-points) and 19 s (bands at 77 k-points) on 16 vCPUs (AMD EPYC).", "r²SCAN+SOC single point with band energies, 2 runs (26 atoms, 24 k-points): 27 s (bands at 11 k-points) and 54 s (with a search for the band edges over many further k-points) on 16 vCPUs (AMD EPYC).", "Together these used 42 vCPU-minutes."]}}